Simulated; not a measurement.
{"formula": "TlScMo2O8", "space_group": "P-3m1", "property": "Seebeck coefficient against doping and temperature", "of": {"carriers": "electrons"}, "method": {"name": "Boltzmann equation at a constant relaxation time, on HSE06's bands with spin–orbit coupling, as our own script fitted them to its levels and r²SCAN's", "program": "The DFT code and BoltzTraP2 26.3.1", "known_error": "In our only tests with gaps over 1 eV in r²SCAN, on three oxides and TiCoSb, whose gaps reach 2.2 eV, it fell short of all 14 measured coefficients, typically by a third."}, "notes": ["BoltzTraP2 interpolated the bands from 137 k-points that symmetry leaves distinct, and misses further points near the edges by about 4 meV.", "Each mass is that of one parabolic band with as many electrons and the same conductivity or Seebeck coefficient.", "While one sign of carrier conducts, the coefficient depends on how the relaxation time changes with energy, and not on its length. The second set of values has scattering in proportion to the density of states, which in doped crystals missed measurements by more, nearly always falling short, and sometimes had the wrong sign.", "The highest power factor is sought among the dopings of 10¹⁷ to 10²¹ per cm³ that give the coefficient the carriers' own sign, and leave the Fermi level within 0.5 eV of the gap.", "Doping only moves the Fermi level in the static crystal's bands, which is crude at 10²¹ per cm³. Phonon drag and polarons are left out, and whether the crystal can be so doped or so heated isn't calculated.", "The remaining notes are on the crystal's structure and ground state.", "A real form can lie above another if it is made at high pressure or temperature. DFT can also misrank two forms, as r²SCAN puts rutile above anatase, and hcp Co above bcc.", "In a wide-gap oxide of Ti, V, Nb, Ta, Mo or W, the gap in r²SCAN is typically 0 to 15% below the measured edge of absorption, by our tests."], "caution": "Some of these results are doubtful; see the notes after them.", "values": {"net_doping_per_cm3": [1e+18, 1e+19, 1e+20, 1e+21], "seebeck_coefficient_microvolt_per_K": {"300 K": [-647, -450, -255, -75], "600 K": [-718, -519, -322, -131], "900 K": [-758, -559, -361, -168]}, "seebeck_coefficient_with_scattering_by_density_of_states_microvolt_per_K": {"300 K": [-585, -389, -211, -61], "600 K": [-680, -482, -286, -98], "900 K": [-718, -520, -322, -127]}, "seebeck_coefficient_by_axis_microvolt_per_K": {"a": {"300 K": [-649, -451, -256, -74], "600 K": [-717, -518, -321, -130], "900 K": [-756, -557, -359, -166]}, "c": {"300 K": [-604, -407, -223, -100], "600 K": [-748, -550, -357, -197], "900 K": [-815, -617, -420, -230]}}, "conductivity_over_relaxation_time_1e18_per_ohm_m_s": {"300 K": [0.018, 0.18, 1.8, 18], "600 K": [0.017, 0.17, 1.7, 16], "900 K": [0.016, 0.16, 1.6, 14]}, "conductivity_over_relaxation_time_by_axis_1e18_per_ohm_m_s": {"a": {"300 K": [0.026, 0.26, 2.7, 26], "600 K": [0.025, 0.25, 2.5, 24], "900 K": [0.023, 0.23, 2.3, 21]}, "c": {"300 K": [0.0015, 0.015, 0.13, 1.1], "600 K": [0.0013, 0.013, 0.13, 1.4], "900 K": [0.0015, 0.015, 0.15, 1.6]}}, "fermi_level_above_the_conduction_band_bottom_eV": {"300 K": [-0.12, -0.06, 0.0, 0.12], "600 K": [-0.3, -0.19, -0.06, 0.1], "900 K": [-0.51, -0.33, -0.15, 0.06]}, "conductivity_mass_in_electron_masses": {"300 K": [1.6, 1.6, 1.6, 1.6], "600 K": [1.6, 1.6, 1.6, 1.7], "900 K": [1.8, 1.8, 1.8, 1.9]}, "seebeck_mass_in_electron_masses": {"300 K": [3.3, 3.3, 3.3, 2.6], "600 K": [2.8, 2.8, 2.8, 2.5], "900 K": [2.6, 2.6, 2.6, 2.4]}, "highest_power_factor_over_relaxation_time_1e10_W_per_m_K2_s": {"300 K": 15, "600 K": 30, "900 K": 41}, "doping_at_that_power_factor_per_cm3": {"300 K": 3e+20, "600 K": 6e+20, "900 K": 9e+20}, "seebeck_coefficient_at_that_power_factor_microvolt_per_K": {"300 K": -161, "600 K": -167, "900 K": -174}, "gap_of_these_bands_eV": 4.79}, "structure": {"cell": {"a": 5.815, "c": 7.42}, "sites": [["Tl", "1a", 0, 0, 0], ["Sc", "1b", 0, 0, 0.5], ["Mo", "2d", "1/3", "2/3", 0.2545], ["O", "2d", "1/3", "2/3", 0.0225], ["O", "6i", 0.1658, 0.8342, 0.3311]], "relaxed_in": "r²SCAN", "starting_structure": "a calculated one from the Materials Project"}, "ground_state": {"method": "r²SCAN", "program": "dft", "energy_above_hull_meV_per_atom": 7, "magnetic_order": "none"}, "notes_on_the_results": {"notes": ["The bands are r²SCAN's, corrected by a fit to HSE06's own levels at 58 k-points. Near the edges the fit misses a point that is left out of it by about 16 meV, on average.", "The bands have a gap of 4.79 eV, against a gap of 3.90 eV in r²SCAN with spin–orbit coupling.", "Within 0.3 eV of their bottom, the conduction bands have minima at Γ (one valley) and at Γ (one valley, 0.04 eV higher). Near the valence band's top the fit misses one of HSE06's own levels by 76 meV.", "The values without an axis are for grains of all orientations side by side. It can conduct under 5% as well along c as it does at best, so the coefficient there is of little use.", "The remaining notes are on the crystal's structure and ground state.", "The crystal lies 7 meV per atom above another structure of this formula, one from the Materials Project in space group Pnma."]}, "run_times": {"this_property": ["r²SCAN+SOC single point with band energies, 4 runs (12 atoms, 48 k-points): from 8 s (bands at 6 k-points) to 41 s (bands at 132 k-points) on 16 vCPUs (AMD EPYC), summing to 68 s.", "Gaussian-process model of a hybrid's correction to the bands, 4 runs: 1 to 2 s each on 4 vCPUs (AMD EPYC), summing to 6 s.", "HSE06+SOC single point with band energies, 3 runs (12 atoms, 18 k-points, light settings): from 1.9 min (bands at 16 k-points) to 2.8 min (bands at 20 k-points) on 16 vCPUs (AMD EPYC), summing to 7.1 min.", "BoltzTraP2, band interpolation and Boltzmann transport (12 atoms, 11 bands, 137 irreducible k-points): 6 s on 4 vCPUs (AMD EPYC).", "BoltzTraP2, band interpolation and search for valleys (12 atoms, 11 bands, 137 irreducible k-points): 2 s on 4 vCPUs (AMD EPYC).", "Together these used 2.2 vCPU-hours."]}}